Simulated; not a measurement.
{"formula": "Zr2O(PO4)2", "space_group": "C2/m", "property": "Seebeck coefficient against doping and temperature", "of": {"carriers": "electrons"}, "method": {"name": "Boltzmann equation at a constant relaxation time, on HSE06's bands with spin–orbit coupling, as our own script fitted them to its levels and r²SCAN's", "program": "The DFT code and BoltzTraP2 26.3.1", "known_error": "In our only tests with gaps over 1 eV in r²SCAN, on three oxides and TiCoSb, whose gaps reach 2.2 eV, it fell short of all 14 measured coefficients, typically by a third."}, "notes": ["BoltzTraP2 interpolated the bands from 163 k-points that symmetry leaves distinct, and misses further points near the edges by about 1 meV.", "Each mass is that of one parabolic band with as many electrons and the same conductivity or Seebeck coefficient.", "While one sign of carrier conducts, the coefficient depends on how the relaxation time changes with energy, and not on its length. The second set of values has scattering in proportion to the density of states, which in doped crystals missed measurements by more, nearly always falling short, and sometimes had the wrong sign.", "The highest power factor is sought among the dopings of 10¹⁷ to 10²¹ per cm³ that give the coefficient the carriers' own sign, and leave the Fermi level within 0.5 eV of the gap.", "Doping only moves the Fermi level in the static crystal's bands, which is crude at 10²¹ per cm³. Phonon drag and polarons are left out, and whether the crystal can be so doped or so heated isn't calculated.", "The remaining notes are on the crystal's structure and ground state.", "The gap in r²SCAN is typically 20 to 30% too narrow, by our tests."], "caution": "Some of these results are doubtful; see the notes after them.", "values": {"net_doping_per_cm3": [1e+18, 1e+19, 1e+20, 1e+21], "seebeck_coefficient_microvolt_per_K": {"300 K": [-640, -441, -244, -60], "600 K": [-699, -500, -302, -109], "900 K": [-741, -543, -345, -152]}, "seebeck_coefficient_with_scattering_by_density_of_states_microvolt_per_K": {"300 K": [-610, -413, -220, -36], "600 K": [-670, -472, -274, -74], "900 K": [-707, -508, -310, -111]}, "seebeck_coefficient_by_axis_microvolt_per_K": {"best conducting": {"300 K": [-639, -441, -244, -51], "600 K": [-690, -492, -293, -93], "900 K": [-725, -527, -356, -165]}, "second": {"300 K": [-642, -443, -246, -68], "600 K": [-706, -508, -310, -119], "900 K": [-752, -553, -328, -131]}, "third": {"300 K": [-616, -418, -225, -88], "600 K": [-735, -537, -343, -182], "900 K": [-809, -611, -414, -231]}}, "conductivity_over_relaxation_time_1e18_per_ohm_m_s": {"300 K": [0.015, 0.15, 1.5, 12], "600 K": [0.012, 0.12, 1.1, 9.1], "900 K": [0.0085, 0.085, 0.83, 6.8]}, "conductivity_over_relaxation_time_by_axis_1e18_per_ohm_m_s": {"best conducting": {"300 K": [0.024, 0.24, 2.3, 18], "600 K": [0.018, 0.18, 1.7, 13], "900 K": [0.012, 0.12, 1.2, 10]}, "second": {"300 K": [0.02, 0.2, 2.0, 16], "600 K": [0.016, 0.16, 1.6, 13], "900 K": [0.012, 0.12, 1.2, 9.4]}, "third": {"300 K": [0.0014, 0.013, 0.13, 0.91], "600 K": [0.0011, 0.011, 0.1, 0.97], "900 K": [0.001, 0.01, 0.1, 0.97]}}, "fermi_level_above_the_conduction_band_bottom_eV": {"300 K": [-0.13, -0.08, -0.01, 0.1], "600 K": [-0.32, -0.2, -0.08, 0.07], "900 K": [-0.53, -0.35, -0.17, 0.03]}, "conductivity_mass_in_electron_masses": {"300 K": [1.9, 1.9, 1.9, 2.4], "600 K": [2.4, 2.4, 2.5, 3.1], "900 K": [3.3, 3.3, 3.4, 4.1]}, "seebeck_mass_in_electron_masses": {"300 K": [3.1, 3.1, 3.0, 2.0], "600 K": [2.5, 2.4, 2.4, 2.0], "900 K": [2.3, 2.3, 2.2, 2.1]}, "highest_power_factor_over_relaxation_time_1e10_W_per_m_K2_s": {"300 K": 10, "600 K": 14, "900 K": 17}, "doping_at_that_power_factor_per_cm3": {"300 K": 2e+20, "600 K": 4e+20, "900 K": 6e+20}, "seebeck_coefficient_at_that_power_factor_microvolt_per_K": {"300 K": -173, "600 K": -187, "900 K": -189}, "gap_of_these_bands_eV": 6.04}, "structure": {"cell": {"a": 13.786, "b": 6.624, "c": 10.148, "beta": 131.63}, "sites": [["Zr", "4i", 0.0569, 0, 0.4021], ["Zr", "4i", 0.3157, 0, 0.8643], ["P", "4i", 0.1702, 0, 0.0422], ["P", "4i", 0.4072, 0, 0.6648], ["O", "4i", 0.0341, 0, 0.8576], ["O", "4i", 0.1138, 0, 0.656], ["O", "4i", 0.2673, 0, 0.5972], ["O", "4i", 0.2727, 0, 0.0243], ["O", "4i", 0.4842, 0, 0.8661], ["O", "8j", 0.0701, 0.3116, 0.3953], ["O", "8j", 0.1851, 0.1892, 0.1409]], "relaxed_in": "r²SCAN", "starting_structure": "a calculated one from the Materials Project"}, "ground_state": {"method": "r²SCAN", "program": "dft", "energy_above_hull_meV_per_atom": 0, "magnetic_order": "none"}, "notes_on_the_results": {"notes": ["The bands are r²SCAN's, corrected by a fit to HSE06's own levels at 37 k-points. Near the edges the fit misses a point that is left out of it by about 3 meV, on average.", "The bands have a gap of 6.04 eV, against a gap of 4.89 eV in r²SCAN with spin–orbit coupling.", "Within 0.3 eV of their bottom, the conduction bands have minima at a point near k = (1, 0.44, −0.5) (2 valleys) and at the zone-boundary point k = (0.5, 0.5, 0) (one valley, 0.25 eV higher). Here k is in the reciprocal axes of the conventional cell. Valleys with a barrier of under 15 meV between them count as one.", "The values without an axis are for grains of all orientations side by side. In so low a symmetry the axes are the conductivity's principal ones, which are found anew at each doping and temperature. It can conduct under 5% as well along the third as it does at best, so the coefficient there is of little use."]}, "run_times": {"this_property": ["r²SCAN+SOC single point with band energies, 5 runs (26 atoms, 36 k-points): from 17 s (bands at 7 k-points) to 74 s (bands at 78 k-points) on 16 vCPUs (AMD EPYC), summing to 3.5 min.", "Gaussian-process model of a hybrid's correction to the bands, 3 runs: 1 to 4 s each on 4 vCPUs (Intel Xeon), summing to 8 s.", "HSE06+SOC single point with band energies, 4 runs (26 atoms, 16 k-points, light settings): from 83 s (bands at 6 k-points) to 97 s (bands at 9 k-points) on 32 vCPUs (AMD EPYC), summing to 5.9 min.", "BoltzTraP2, band interpolation and Boltzmann transport (26 atoms, 22 bands, 163 irreducible k-points): 5 s on 4 vCPUs (Intel Xeon).", "BoltzTraP2, band interpolation and search for valleys (26 atoms, 22 bands, 163 irreducible k-points): 2 s on 4 vCPUs (Intel Xeon).", "Together these used 4.1 vCPU-hours."]}}